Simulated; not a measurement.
{"formula": "YbPb", "space_group": "P4/mmm", "property": "surface energy and work function", "of": {"face": "(1 0 0)", "termination": "half a plane of Yb, with Pb at 1.79 Å beneath it as cut"}, "method": {"name": "r²SCAN on a slab", "program": "dft", "known_error": "In our r²SCAN tests, work functions were 0.2 eV too low on average and up to 0.7 (37 faces of 16 crystals), and five elements' mean surface energies within 21% of measurement; compounds' are untested."}, "notes": ["The surface stress is rough: in our test on one face of a metal, it went from 0.8 to 1.9 N/m with the mesh and the thickness.", "The cut leaves half of one plane on each side, and a face that ends in a whole plane can have very different values.", "The cut breaks 25.2 Yb–Pb (3.36 Å), 6.3 Pb–Pb (3.57 Å) and 6.3 Yb–Yb (3.57 Å) bonds per nm², for the two new faces together.", "The slab is bare and stoichiometric. A learned potential (PET-OMat) chose its cut and starting positions, from which r²SCAN relaxed it. A reconstruction may have been missed, and no other thickness was tried.", "The values leave out spin–orbit coupling.", "The remaining notes are on the crystal's structure and ground state.", "r²SCAN binds trivalent Yb too weakly, by about 0.6 eV for each Yb atom beyond its usual error, and divalent YbCl₂ by 0.4, in our tests against measurement. It also puts Yb's filled 4f levels too high, which narrows the gap of a compound of divalent Yb or closes it."], "caution": "The crystal's structure or ground state is in some doubt; see the notes after the results.", "structure": {"cell": {"a": 3.571, "c": 4.44}, "sites": [["Yb", "1a", 0, 0, 0], ["Pb", "1d", 0.5, 0.5, 0.5]], "relaxed_in": "r²SCAN", "starting_structure": "a measured one from the Crystallography Open Database", "slab": {"atoms": 16, "thickness_A": 14.3, "surface_cell": {"a": 3.57, "b": 8.88, "gamma": 90.0}}}, "values": {"surface_energy_J_per_m2": 0.89, "work_function_eV": 2.97, "tensile_surface_stress_averaged_over_directions_N_per_m": 0.0, "outer_atoms_move_out_from_slab_middle_A": {"Yb": -0.32}}, "ground_state": {"method": "r²SCAN", "program": "dft", "energy_above_hull_meV_per_atom": 0, "magnetic_order": "none"}, "notes_on_the_results": {"notes": ["Another cut of this face gives 0.88 J/m².", "The remaining notes are on the crystal's structure and ground state.", "Learned potentials relaxed some other structures of this formula and put them higher, and DFT didn't calculate them, so one may still be lower.", "Spin–orbit coupling takes the ground state's density of states at the Fermi level from 0.65 to 1.14 per eV per atom. So large a change may come from a sharp peak, and is then unreliable."]}, "run_times": {"this_property": ["The learned potential PET-OMat, first guess at the structure, which DFT may not use (2 atoms): 11 s on 4 vCPUs (AMD EPYC).", "The learned potential PET-OMat, screening and relaxations of candidate slabs, 3 runs (at most 112 atoms): from 22 s (1 face) to 47 s (12 faces) on 16 vCPUs (AMD EPYC), summing to 92 s.", "r²SCAN relaxation in a fixed cell, 5 runs (cell with vacuum): from 12 s (8 atoms, 121 k-points, 4 steps) to 29 s (16 atoms, 66 k-points, 5 steps) on 16 vCPUs (AMD EPYC), summing to 1.9 min.", "r²SCAN single point, 4 runs (cell with vacuum): from 26 s (12 atoms, 160 k-points) to 30 s (16 atoms, 112 k-points) on 16 vCPUs (AMD EPYC), summing to 1.8 min.", "r²SCAN single point, 6 runs: from 12 s (2 atoms, 3,840 k-points) to 43 s (8 atoms, 256 k-points, cell with vacuum) on 4 vCPUs (AMD EPYC), summing to 2.9 min.", "Together these used 96 vCPU-minutes.", "These runs were for 5 cuts of its faces together."]}}